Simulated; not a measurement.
{"material": "amorphous Ga₂Zr₂O₇ on Si", "family": "amorphous insulators on silicon, germanium and other cubic channels", "design": {"channel": "Si", "host": "Ga", "guest": "Zr", "share": 0.5, "nitrogen": 0}, "what": "one periodic stack of amorphous Ga₂Zr₂O₇ and Si(001), with two interfaces", "formula": "Ga22Zr22O93Si88", "method": "A stack is periodic, with two abrupt interfaces on Si(001), and has no native oxide, interlayer, hydrogen or fixed charge. The insulator has just enough extra anions to take the electrons of the faces' cut bonds. The insulator was melted and quenched between the faces by the learned potential PET-MAD, with every mass set to 25 u, under restraints that keep the channel whole, its back bonds free of anions, the anions apart and the film unpolarised. Then r²SCAN relaxed it for up to about eight steps at one k-point, with the channel's inner planes held, and lined up the two sides by the potentials at their atoms. The insulator's edges are medians over 6 cells of the glass alone, which PET-MAD quenched and r²SCAN relaxed. They are from PBE0 with 1/ε∞ of exact exchange, in one snapshot of PET-MAD's zero-point and 300 K vibrations. The channel's edges are HSE06's at r²SCAN's lattice, with the valence edge raised as spin–orbit coupling raises r²SCAN's. The code is our DFT code, but for the channel's lattice and spin–orbit shift and the glass's ε∞, which are VASP's.", "check_against_measurements": {"summary": "This method failed its check, against internal photoemission from one group on 12 channels and photoemission from seven groups on silicon. Between channels, a change in the insulator's conduction edge over the channel's valence edge was 0.68 eV off (root mean square), where 0.5 was allowed and predicting no change gives 0.70. A change of insulator was 0.69 eV off for electrons, against 0.64, and 0.87 for holes, against 0.92. Without silica, both were about twice as far off as predicting no change. Against internal photoemission, the conduction edges of insulators other than silica lay 0.5 eV too low on silicon, on average, and 0.5 eV too high on germanium. Barriers for holes were 0.7 eV too high on average, and Al₂O₃'s and HfO₂'s on silicon 0.9 to 2.3 eV too high. Nine of the alloy channels weren't compared, SiGe among them. The channel's gap, which the barrier for electrons subtracts, is unchecked, as are the density, the permittivity and the bonds.", "properties": {}}, "caveats": ["The potential feels no long-range field, and it sets where the ions near the interface end up, and so the interface's dipole. Melting eight pairs again in r²SCAN moved their mean barriers by up to 0.7 eV, and the standard errors leave that out.", "A stack has a gap if r²SCAN gives it over 0.3 eV at its one k-point. The others are averaged in, and the mean is unsound if they are the majority.", "By our own rule, a cell is partly crystallised if its cations' strongest Bragg peak is over half a perfect crystal's. Glassy ones have 0.15 to 0.4 of it, and some lie between.", "The hybrid's gaps of these glasses can miss those of real films by about 2 eV either way. Silica's is 9.9 eV against a measured 8.9 (Afanas'ev and Stesmans, 2000)."], "against_photoemission": "This very pair wasn't compared. In the check's ZrO₂ on Si, the insulator's conduction edge over the channel's valence edge is 0.57 eV below the median of 3 series of measurements (whose values span 1.0 eV), and the barrier for holes is 0.30 eV above the median of 3 series of measurements (whose values span 0.6 eV). This design may miss by another amount.", "this_stack": {"electron_barrier_ev": 1.02, "hole_barrier_ev": 3.513, "r2scan_gap_at_one_k_point_ev": 0.039}, "mean_of_all_stacks": {"electron_barrier_ev": 0.515, "hole_barrier_ev": 4.017, "percent_with_a_gap": 90.0}, "partly_crystallised": false, "strongest_bragg_peak_of_the_cations": 0.239, "mean_atom_of_the_channel_faces": {"bonds_to_insulator_anions": 2.062, "bonds_to_insulator_cations": 0.0, "bonds_along_the_face": 0.0, "share_with_under_four_bonds": 0.0}, "largest_force_left_ev_angstrom": 0.364, "quench_ps": 14.1, "structure_from_learned_potential": {"lattice_angstrom": [[10.88, 0.0, 0.0], [0.0, 10.88, 0.0], [0.0, 0.0, 30.382]], "sites_fractional": [["Si", 0.0249, 0.0156, 0.4492], ["Si", 0.2265, 0.2283, 0.4497], ["Si", 0.019, 0.527, 0.4542], ["Si", 0.2492, 0.7114, 0.4476], ["Si", 0.5183, 0.0244, 0.4525], ["Si", 0.7396, 0.222, 0.4441], ["Si", 0.5338, 0.5205, 0.4454], ["Si", 0.7291, 0.7405, 0.453], ["Si", 0.1178, 0.375, 0.407], ["Si", 0.3742, 0.1256, 0.4055], ["Si", 0.1379, 0.8702, 0.4072], ["Si", 0.3817, 0.6126, 0.3995], ["Si", 0.6362, 0.3738, 0.4021], ["Si", 0.8815, 0.1145, 0.4012], ["Si", 0.6196, 0.8761, 0.4061], ["Si", 0.8767, 0.6331, 0.4077], ["Si", 0.9988, 0.2513, 0.3588], ["Si", 0.2531, 0.9988, 0.3596], ["Si", 0.0033, 0.7535, 0.3608], ["Si", 0.2462, 0.4921, 0.3585], ["Si", 0.4997, 0.2518, 0.3595], ["Si", 0.7477, 0.9945, 0.3586], ["Si", 0.5, 0.7515, 0.3584], ["Si", 0.7577, 0.505, 0.3592], ["Si", 0.125, 0.125, 0.3133], ["Si", 0.375, 0.375, 0.3133], ["Si", 0.125, 0.625, 0.3133], ["Si", 0.375, 0.875, 0.3133], ["Si", 0.625, 0.125, 0.3133], ["Si", 0.875, 0.375, 0.3133], ["Si", 0.625, 0.625, 0.3133], ["Si", 0.875, 0.875, 0.3133], ["Si", 0.0, 0.0, 0.2686], ["Si", 0.25, 0.25, 0.2686], ["Si", 0.0, 0.5, 0.2686], ["Si", 0.25, 0.75, 0.2686], ["Si", 0.5, 0.0, 0.2686], ["Si", 0.75, 0.25, 0.2686], ["Si", 0.5, 0.5, 0.2686], ["Si", 0.75, 0.75, 0.2686], ["Si", 0.125, 0.375, 0.2238], ["Si", 0.375, 0.125, 0.2238], ["Si", 0.125, 0.875, 0.2238], ["Si", 0.375, 0.625, 0.2238], ["Si", 0.625, 0.375, 0.2238], ["Si", 0.875, 0.125, 0.2238], ["Si", 0.625, 0.875, 0.2238], ["Si", 0.875, 0.625, 0.2238], ["Si", 0.0, 0.25, 0.179], ["Si", 0.25, 0.0, 0.179], ["Si", 0.0, 0.75, 0.179], ["Si", 0.25, 0.5, 0.179], ["Si", 0.5, 0.25, 0.179], ["Si", 0.75, 0.0, 0.179], ["Si", 0.5, 0.75, 0.179], ["Si", 0.75, 0.5, 0.179], ["Si", 0.125, 0.125, 0.1343], ["Si", 0.375, 0.375, 0.1343], ["Si", 0.125, 0.625, 0.1343], ["Si", 0.375, 0.875, 0.1343], ["Si", 0.625, 0.125, 0.1343], ["Si", 0.875, 0.375, 0.1343], ["Si", 0.625, 0.625, 0.1343], ["Si", 0.875, 0.875, 0.1343], ["Si", 0.9973, 0.0029, 0.0871], ["Si", 0.247, 0.2502, 0.0899], ["Si", 0.0067, 0.4973, 0.0901], ["Si", 0.2545, 0.7458, 0.0887], ["Si", 0.4982, 0.0024, 0.0876], ["Si", 0.749, 0.2485, 0.0888], ["Si", 0.4997, 0.5052, 0.0881], ["Si", 0.7469, 0.7539, 0.0882], ["Si", 0.1232, 0.3675, 0.0432], ["Si", 0.3746, 0.1394, 0.0435], ["Si", 0.1328, 0.8761, 0.0462], ["Si", 0.3793, 0.6271, 0.0392], ["Si", 0.6232, 0.3759, 0.0453], ["Si", 0.8643, 0.1232, 0.0397], ["Si", 0.6148, 0.8712, 0.0417], ["Si", 0.885, 0.6279, 0.0484], ["Si", 0.9704, 0.2737, 0.9951], ["Si", 0.268, 0.9931, 0.0017], ["Si", 0.9903, 0.7698, 0.0026], ["Si", 0.2713, 0.4667, 0.9986], ["Si", 0.4995, 0.2631, 0.9949], ["Si", 0.6974, 0.0304, 0.9962], ["Si", 0.4403, 0.7736, 0.9793], ["Si", 0.7746, 0.4858, 0.0073], ["Ga", 0.927, 0.713, 0.7728], ["Zr", 0.9164, 0.4884, 0.5666], ["O", 0.4132, 0.894, 0.876], ["O", 0.4013, 0.6614, 0.8135], ["O", 0.4871, 0.3048, 0.5674], ["O", 0.3245, 0.7225, 0.9464], ["Zr", 0.546, 0.9616, 0.5641], ["Ga", 0.9289, 0.9616, 0.8394], ["O", 0.9683, 0.342, 0.6027], ["Ga", 0.1531, 0.8102, 0.8331], ["Ga", 0.3119, 0.102, 0.7455], ["O", 0.562, 0.3439, 0.857], ["Zr", 0.9435, 0.6828, 0.6477], ["Ga", 0.2077, 0.5081, 0.6197], ["O", 0.3107, 0.5548, 0.7241], ["O", 0.3067, 0.3805, 0.8743], ["O", 0.0481, 0.5739, 0.6033], ["O", 0.7685, 0.803, 0.4991], ["O", 0.2075, 0.6832, 0.8729], ["Zr", 0.6179, 0.9124, 0.88], ["O", 0.5519, 0.6762, 0.7289], ["O", 0.7558, 0.312, 0.6538], ["Zr", 0.5753, 0.3759, 0.7908], ["Zr", 0.5898, 0.3984, 0.6297], ["Ga", 0.5218, 0.9631, 0.6757], ["O", 0.1468, 0.4229, 0.6673], ["O", 0.0174, 0.2267, 0.9472], ["O", 0.6332, 0.6252, 0.4622], ["Ga", 0.4475, 0.3971, 0.9043], ["O", 0.6266, 0.1287, 0.4563], ["Zr", 0.1969, 0.3021, 0.8342], ["Zr", 0.3744, 0.2114, 0.6373], ["O", 0.6861, 0.004, 0.6933], ["Zr", 0.8469, 0.9268, 0.544], ["O", 0.9664, 0.4945, 0.5034], ["O", 0.9612, 0.9644, 0.493], ["O", 0.854, 0.2017, 0.7198], ["O", 0.891, 0.878, 0.9906], ["O", 0.4609, 0.0317, 0.6206], ["Ga", 0.8574, 0.3708, 0.8669], ["O", 0.6426, 0.1771, 0.7803], ["Zr", 0.5736, 0.7248, 0.7911], ["O", 0.3622, 0.0809, 0.8053], ["O", 0.1829, 0.4583, 0.7894], ["O", 0.0285, 0.3421, 0.7353], ["O", 0.2836, 0.2838, 0.4936], ["Ga", 0.282, 0.9885, 0.8496], ["Ga", 0.6236, 0.2159, 0.8925], ["O", 0.4995, 0.779, 0.5673], ["O", 0.7183, 0.0015, 0.9419], ["Zr", 0.4098, 0.6728, 0.6829], ["O", 0.8034, 0.5137, 0.8857], ["Ga", 0.8644, 0.906, 0.9332], ["O", 0.5925, 0.7271, 0.8593], ["O", 0.5033, 0.5542, 0.9064], ["O", 0.391, 0.9112, 0.99], ["Ga", 0.7969, 0.8817, 0.7089], ["O", 0.6133, 0.5609, 0.6615], ["O", 0.9197, 0.1145, 0.5658], ["Zr", 0.6432, 0.7058, 0.6106], ["O", 0.553, 0.221, 0.6573], ["O", 0.4681, 0.0467, 0.7268], ["O", 0.5562, 0.0856, 0.8644], ["O", 0.2909, 0.2087, 0.6954], ["O", 0.1052, 0.7876, 0.6517], ["Zr", 0.9339, 0.3455, 0.6724], ["O", 0.9782, 0.8096, 0.8206], ["O", 0.3226, 0.6348, 0.6262], ["O", 0.6002, 0.1412, 0.9944], ["O", 0.8852, 0.5528, 0.7741], ["Ga", 0.0953, 0.1013, 0.9199], ["O", 0.7085, 0.5731, 0.9715], ["O", 0.1623, 0.0172, 0.6057], ["O", 0.166, 0.7344, 0.777], ["Ga", 0.2713, 0.6018, 0.7814], ["O", 0.1879, 0.218, 0.7714], ["Zr", 0.0694, 0.167, 0.6021], ["O", 0.4877, 0.459, 0.4919], ["O", 0.0353, 0.1774, 0.6668], ["O", 0.6945, 0.0678, 0.5456], ["Ga", 0.9597, 0.409, 0.7857], ["O", 0.4796, 0.9848, 0.5022], ["Zr", 0.688, 0.6293, 0.911], ["Zr", 0.6781, 0.2, 0.7058], ["Ga", 0.7875, 0.2087, 0.5451], ["Ga", 0.5865, 0.4222, 0.5374], ["O", 0.5638, 0.5447, 0.5795], ["Ga", 0.1197, 0.8604, 0.5966], ["Zr", 0.2353, 0.3764, 0.7263], ["O", 0.5747, 0.9033, 0.8052], ["O", 0.9491, 0.099, 0.8015], ["Zr", 0.7173, 0.5682, 0.722], ["O", 0.5297, 0.8042, 0.6548], ["O", 0.2187, 0.783, 0.5599], ["O", 0.2007, 0.0279, 0.9565], ["O", 0.5436, 0.7779, 0.9389], ["O", 0.1241, 0.1234, 0.4628], ["O", 0.1733, 0.0058, 0.7359], ["O", 0.0317, 0.725, 0.9532], ["Ga", 0.5275, 0.0597, 0.798], ["O", 0.9495, 0.9516, 0.7202], ["O", 0.8696, 0.3842, 0.9847], ["Zr", 0.3508, 0.673, 0.5532], ["O", 0.7654, 0.764, 0.7561], ["O", 0.5296, 0.2779, 0.938], ["O", 0.8032, 0.2683, 0.4891], ["O", 0.4057, 0.3933, 0.6454], ["O", 0.7788, 0.7589, 0.666], ["O", 0.6595, 0.3877, 0.7278], ["Zr", 0.0213, 0.1248, 0.7367], ["Zr", 0.4054, 0.7068, 0.8834], ["O", 0.2703, 0.4929, 0.5608], ["O", 0.8097, 0.333, 0.8065], ["O", 0.3825, 0.376, 0.9809], ["O", 0.3424, 0.7192, 0.4887], ["O", 0.1891, 0.1326, 0.8698], ["O", 0.766, 0.997, 0.8427], ["O", 0.79, 0.2204, 0.8815], ["O", 0.6444, 0.5487, 0.7902], ["O", 0.7017, 0.8707, 0.5863], ["O", 0.1332, 0.6226, 0.4616], ["O", 0.4103, 0.3506, 0.7676], ["O", 0.0196, 0.3633, 0.844], ["O", 0.8724, 0.5235, 0.6808], ["O", 0.9829, 0.9816, 0.8979], ["Ga", 0.327, 0.3397, 0.5462], ["O", 0.9527, 0.8363, 0.5867], ["Zr", 0.1376, 0.8329, 0.7152], ["O", 0.1933, 0.506, 0.9552], ["Ga", 0.7903, 0.161, 0.8183], ["O", 0.735, 0.3688, 0.564], ["O", 0.9916, 0.7124, 0.7161], ["O", 0.2391, 0.2516, 0.5899], ["Ga", 0.1683, 0.6558, 0.9322], ["O", 0.8115, 0.6164, 0.5951], ["O", 0.7772, 0.7966, 0.9003], ["O", 0.3185, 0.8124, 0.7054]]}, "structure_after_r2scan": {"lattice_angstrom": [[10.88, 0.0, 0.0], [0.0, 10.88, 0.0], [0.0, 0.0, 30.382]], "sites_fractional": [["Si", 0.0228, 0.0145, 0.449], ["Si", 0.2251, 0.226, 0.4508], ["Si", 0.0158, 0.5265, 0.4535], ["Si", 0.2459, 0.7089, 0.4475], ["Si", 0.5177, 0.0245, 0.4491], ["Si", 0.7385, 0.2209, 0.4427], ["Si", 0.5317, 0.5205, 0.4441], ["Si", 0.7271, 0.7389, 0.4511], ["Si", 0.1177, 0.3742, 0.408], ["Si", 0.3716, 0.1272, 0.4048], ["Si", 0.137, 0.8698, 0.4077], ["Si", 0.3791, 0.6128, 0.3991], ["Si", 0.6352, 0.3741, 0.4016], ["Si", 0.881, 0.1133, 0.4007], ["Si", 0.6194, 0.8754, 0.4047], ["Si", 0.8757, 0.6323, 0.4069], ["Si", 0.9994, 0.251, 0.359], ["Si", 0.2517, 0.9981, 0.3595], ["Si", 0.0035, 0.7532, 0.3606], ["Si", 0.2447, 0.491, 0.3585], ["Si", 0.4991, 0.2516, 0.3591], ["Si", 0.7475, 0.9944, 0.358], ["Si", 0.4988, 0.7504, 0.358], ["Si", 0.757, 0.5046, 0.3588], ["Si", 0.125, 0.125, 0.3133], ["Si", 0.375, 0.375, 0.3133], ["Si", 0.125, 0.625, 0.3133], ["Si", 0.375, 0.875, 0.3133], ["Si", 0.625, 0.125, 0.3133], ["Si", 0.875, 0.375, 0.3133], ["Si", 0.625, 0.625, 0.3133], ["Si", 0.875, 0.875, 0.3133], ["Si", 0.0, 0.0, 0.2686], ["Si", 0.25, 0.25, 0.2686], ["Si", 0.0, 0.5, 0.2686], ["Si", 0.25, 0.75, 0.2686], ["Si", 0.5, 0.0, 0.2686], ["Si", 0.75, 0.25, 0.2686], ["Si", 0.5, 0.5, 0.2686], ["Si", 0.75, 0.75, 0.2686], ["Si", 0.125, 0.375, 0.2238], ["Si", 0.375, 0.125, 0.2238], ["Si", 0.125, 0.875, 0.2238], ["Si", 0.375, 0.625, 0.2238], ["Si", 0.625, 0.375, 0.2238], ["Si", 0.875, 0.125, 0.2238], ["Si", 0.625, 0.875, 0.2238], ["Si", 0.875, 0.625, 0.2238], ["Si", 0.0, 0.25, 0.179], ["Si", 0.25, 0.0, 0.179], ["Si", 0.0, 0.75, 0.179], ["Si", 0.25, 0.5, 0.179], ["Si", 0.5, 0.25, 0.179], ["Si", 0.75, 0.0, 0.179], ["Si", 0.5, 0.75, 0.179], ["Si", 0.75, 0.5, 0.179], ["Si", 0.125, 0.125, 0.1343], ["Si", 0.375, 0.375, 0.1343], ["Si", 0.125, 0.625, 0.1343], ["Si", 0.375, 0.875, 0.1343], ["Si", 0.625, 0.125, 0.1343], ["Si", 0.875, 0.375, 0.1343], ["Si", 0.625, 0.625, 0.1343], ["Si", 0.875, 0.875, 0.1343], ["Si", 0.9968, 0.0042, 0.088], ["Si", 0.2459, 0.2523, 0.0891], ["Si", 0.0041, 0.4983, 0.0901], ["Si", 0.2526, 0.749, 0.0891], ["Si", 0.4946, 0.0052, 0.0882], ["Si", 0.7495, 0.248, 0.0892], ["Si", 0.4968, 0.5067, 0.0872], ["Si", 0.7496, 0.7487, 0.0893], ["Si", 0.1175, 0.3683, 0.0432], ["Si", 0.3716, 0.1388, 0.0421], ["Si", 0.1312, 0.8795, 0.0468], ["Si", 0.3722, 0.6317, 0.0392], ["Si", 0.6251, 0.3778, 0.0462], ["Si", 0.8673, 0.123, 0.0405], ["Si", 0.6258, 0.8792, 0.047], ["Si", 0.8826, 0.6255, 0.0468], ["Si", 0.9681, 0.272, 0.9949], ["Si", 0.2634, 0.9923, 0.0008], ["Si", 0.9851, 0.7762, 0.0049], ["Si", 0.2469, 0.4859, 0.9992], ["Si", 0.523, 0.242, 0.9987], ["Si", 0.7167, 0.0151, 0.997], ["Si", 0.4226, 0.7675, 0.9774], ["Si", 0.7719, 0.4836, 0.006], ["Ga", 0.9118, 0.7086, 0.7726], ["Zr", 0.9046, 0.4822, 0.5651], ["O", 0.4032, 0.8918, 0.875], ["O", 0.3911, 0.6604, 0.8128], ["O", 0.4848, 0.3039, 0.5668], ["O", 0.3092, 0.7232, 0.9437], ["Zr", 0.5398, 0.9538, 0.559], ["Ga", 0.9105, 0.9568, 0.8395], ["O", 0.9616, 0.3381, 0.6024], ["Ga", 0.1412, 0.8114, 0.8306], ["Ga", 0.2947, 0.1028, 0.7441], ["O", 0.5589, 0.3398, 0.8587], ["Zr", 0.9286, 0.6773, 0.6482], ["Ga", 0.1897, 0.5079, 0.6184], ["O", 0.3038, 0.5424, 0.7253], ["O", 0.2987, 0.3771, 0.8803], ["O", 0.0338, 0.5714, 0.6021], ["O", 0.7655, 0.8001, 0.4977], ["O", 0.1942, 0.6873, 0.8709], ["Zr", 0.6131, 0.9063, 0.888], ["O", 0.5423, 0.6652, 0.7299], ["O", 0.7447, 0.3217, 0.6565], ["Zr", 0.5513, 0.3735, 0.796], ["Zr", 0.579, 0.3911, 0.6272], ["Ga", 0.514, 0.9549, 0.6693], ["O", 0.1265, 0.429, 0.6675], ["O", 0.0127, 0.2218, 0.9469], ["O", 0.63, 0.6253, 0.4614], ["Ga", 0.4177, 0.4043, 0.9206], ["O", 0.6241, 0.1298, 0.4559], ["Zr", 0.2082, 0.3067, 0.8326], ["Zr", 0.3743, 0.1922, 0.6449], ["O", 0.6659, 0.9992, 0.6963], ["Zr", 0.842, 0.9209, 0.5426], ["O", 0.9596, 0.4934, 0.5025], ["O", 0.9584, 0.9628, 0.4929], ["O", 0.8399, 0.1978, 0.7189], ["O", 0.8822, 0.8833, 0.9933], ["O", 0.4565, 0.0218, 0.614], ["Ga", 0.8582, 0.359, 0.8676], ["O", 0.6236, 0.1739, 0.7832], ["Zr", 0.5694, 0.7279, 0.7905], ["O", 0.355, 0.0759, 0.8021], ["O", 0.1573, 0.4655, 0.7902], ["O", 0.0109, 0.3426, 0.7353], ["O", 0.2836, 0.2728, 0.4961], ["Ga", 0.2714, 0.9869, 0.848], ["Ga", 0.6149, 0.2212, 0.896], ["O", 0.4892, 0.7718, 0.5664], ["O", 0.7244, 0.9817, 0.9428], ["Zr", 0.4029, 0.6599, 0.6828], ["O", 0.7973, 0.5013, 0.8856], ["Ga", 0.8746, 0.8816, 0.9328], ["O", 0.5841, 0.7305, 0.8592], ["O", 0.4909, 0.5516, 0.9049], ["O", 0.3859, 0.9068, 0.9907], ["Ga", 0.7824, 0.8786, 0.7088], ["O", 0.6011, 0.5545, 0.6614], ["O", 0.9136, 0.1101, 0.5666], ["Zr", 0.6336, 0.7003, 0.609], ["O", 0.5599, 0.2075, 0.6509], ["O", 0.4255, 0.0621, 0.7045], ["O", 0.545, 0.0814, 0.8725], ["O", 0.2697, 0.225, 0.6987], ["O", 0.0937, 0.776, 0.6514], ["Zr", 0.9242, 0.3451, 0.6717], ["O", 0.9667, 0.8073, 0.8198], ["O", 0.315, 0.6217, 0.6266], ["O", 0.617, 0.1264, 0.9934], ["O", 0.8702, 0.5486, 0.7755], ["Ga", 0.0912, 0.0988, 0.9183], ["O", 0.6983, 0.5634, 0.9694], ["O", 0.1439, 0.0035, 0.6074], ["O", 0.158, 0.7334, 0.776], ["Ga", 0.2612, 0.5998, 0.7811], ["O", 0.1662, 0.2112, 0.7718], ["Zr", 0.0635, 0.1591, 0.6033], ["O", 0.484, 0.4589, 0.4903], ["O", 0.0246, 0.176, 0.6673], ["O", 0.6921, 0.06, 0.5432], ["Ga", 0.9565, 0.4107, 0.7882], ["O", 0.4743, 0.9797, 0.4979], ["Zr", 0.6782, 0.6146, 0.9084], ["Zr", 0.6665, 0.198, 0.7053], ["Ga", 0.7835, 0.2018, 0.543], ["Ga", 0.5805, 0.4176, 0.5356], ["O", 0.5534, 0.5402, 0.5779], ["Ga", 0.1091, 0.8458, 0.5956], ["Zr", 0.2045, 0.3786, 0.7269], ["O", 0.5484, 0.9032, 0.7976], ["O", 0.9289, 0.09, 0.8009], ["Zr", 0.6979, 0.5504, 0.7236], ["O", 0.5177, 0.7938, 0.6542], ["O", 0.2105, 0.7646, 0.5609], ["O", 0.1952, 0.02, 0.9548], ["O", 0.5328, 0.7757, 0.9399], ["O", 0.1204, 0.1227, 0.4632], ["O", 0.1604, 0.0024, 0.7333], ["O", 0.0166, 0.7511, 0.9511], ["Ga", 0.5208, 0.0605, 0.8104], ["O", 0.9342, 0.95, 0.7195], ["O", 0.8644, 0.3795, 0.9837], ["Zr", 0.3461, 0.6591, 0.5522], ["O", 0.7512, 0.7628, 0.7568], ["O", 0.5241, 0.2795, 0.9435], ["O", 0.8042, 0.2646, 0.4879], ["O", 0.4053, 0.3762, 0.6478], ["O", 0.7686, 0.7624, 0.6638], ["O", 0.625, 0.3762, 0.7301], ["Zr", 0.0059, 0.1197, 0.7369], ["Zr", 0.3946, 0.7043, 0.8809], ["O", 0.2583, 0.4788, 0.562], ["O", 0.8057, 0.3277, 0.8071], ["O", 0.3578, 0.4049, 0.9773], ["O", 0.3385, 0.7123, 0.4892], ["O", 0.1874, 0.1314, 0.8687], ["O", 0.746, 0.9874, 0.8436], ["O", 0.7803, 0.2124, 0.8822], ["O", 0.6281, 0.5417, 0.7919], ["O", 0.693, 0.8621, 0.5838], ["O", 0.1289, 0.6226, 0.4622], ["O", 0.3709, 0.3488, 0.7865], ["O", 0.0189, 0.3547, 0.8443], ["O", 0.8591, 0.5228, 0.6833], ["O", 0.9769, 0.9765, 0.8964], ["Ga", 0.3197, 0.3245, 0.5503], ["O", 0.9424, 0.826, 0.586], ["Zr", 0.1278, 0.8279, 0.714], ["O", 0.1543, 0.5269, 0.9594], ["Ga", 0.7764, 0.1592, 0.8189], ["O", 0.7287, 0.3624, 0.5625], ["O", 0.9784, 0.7125, 0.7169], ["O", 0.2416, 0.2322, 0.5949], ["Ga", 0.1489, 0.6687, 0.9297], ["O", 0.7995, 0.6071, 0.5954], ["O", 0.772, 0.782, 0.9012], ["O", 0.3067, 0.7959, 0.7055]]}, "definitions": "The barrier for holes is the channel's valence edge less the insulator's, and that for electrons is the insulator's conduction edge less the channel's. By our own rule, the glass's valence edge passes over one filled level for every 20 anions, which in oxides usually puts it 0.2 to 0.7 eV under the highest, and with nitrogen can put it further. Its conduction edge passes over up to as many empty levels that are spread over fewer than ten atoms.", "run_times": ["r²SCAN and HSE06 on the channel's crystal in our DFT code (8 atoms): 26 s on 16 vCPUs (Intel Xeon).", "melt, quench and vibrations of the glass with PET-MAD, 6 runs (110 atoms): 1,661 to 1,994 s each on 4 vCPUs (AMD EPYC).", "r²SCAN relaxation of the glass in our DFT code, 6 runs (110 atoms): 145 to 671 s each on 16 vCPUs (AMD EPYC, Intel Xeon).", "levels of the glass in our DFT code, once with HSE06 and twice with dielectric-dependent PBE0, 6 runs (110 atoms): 253 to 833 s each on 16 vCPUs (AMD EPYC, Intel Xeon).", "melt and quench of the insulator on the channel with PET-MAD, 10 runs (225 atoms): 524 to 4,263 s each on 16 vCPUs (AMD EPYC, Intel Xeon).", "r²SCAN relaxation of the stack in our DFT code, 10 runs (225 atoms): 113 to 406 s each on 16 vCPUs (AMD EPYC, Intel Xeon)."]}